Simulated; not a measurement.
{"formula": "BaAu3Sn4", "space_group": "P4/mmm", "property": "Mössbauer parameters", "of": {"nucleus": "197Au"}, "method": {"name": "r²SCAN", "program": "dft", "known_error": "Those of linear gold(I) were 11 to 38% too small, and those of square-planar gold(III) up to 1.9 mm/s off, most of all where the measured one is near zero."}, "notes": ["Spin–orbit coupling is left out, which can move the gradients at and beside Au and Sn. In our tests it moved some heavy elements' by next to nothing, and Bi's in Bi₂Se₃ by over half.", "The line was fitted to shifts from −1.47 to +2.45 mm/s, so one outside that range may be further off."], "caution": "Some of these results are doubtful; see the notes after them.", "structure": {"cell": {"a": 4.839, "c": 8.812}, "sites": [["Ba", "1a", 0, 0, 0], ["Au", "1b", 0, 0, 0.5], ["Au", "2h", 0.5, 0.5, 0.1559], ["Sn", "4i", 0, 0.5, 0.3205]], "relaxed_in": "r²SCAN", "starting_structure": "a calculated one from the Alexandria database"}, "values": {"sites": {"Au1": {"isomer_shift_mm_per_s": null, "quadrupole_splitting_mm_per_s": null}, "Au2": {"isomer_shift_mm_per_s": null, "quadrupole_splitting_mm_per_s": -1.81, "Vzz_1e21_V_per_m2": -17.1, "asymmetry": 0, "Vzz_axis": "along c (towards a neighbouring Au)"}}}, "ground_state": {"method": "r²SCAN", "program": "dft", "energy_above_hull_meV_per_atom": 37, "magnetic_order": "none"}, "notes_on_the_results": {"notes": ["The parameters are for atoms at rest. Velocities are for the γ ray of 77.3 keV. The splitting has the sign of eQVzz, for the ground level's tabulated quadrupole moment Q of +547 mb (Stone, IAEA, INDC(NDS)-0833, 2021). A site's number counts its element's sites in the structure's order.", "At Au1 the isomer shift comes out as +2.70 mm/s.", "At Au1 the calculation gives a quadrupole splitting of +0.05 mm/s, from Vzz = +0.44 along c and η = 0 (a coarser mesh of k-points changes it by 0.06 mm/s), with Vzz in 10²¹ V/m². The mesh changes the quadrupole splitting by more than its size, so it isn't given as a value.", "At Au2 the isomer shift comes out as +3.31 mm/s.", "By Löwdin's projections in the DFT code, Au1's d orbitals hold 9.59 electrons, and dxy + dx²−y² − (dxz + dyz)/2 − dz² is 0.00, with z along the axis of Vzz; Au2's d orbitals hold 9.64 electrons, and dxy + dx²−y² − (dxz + dyz)/2 − dz² is −0.03, with z along the axis of Vzz. These counts move charge from anions to cations, so they compare only between sites with like neighbours, and to about 0.03 electron. A positive imbalance makes Vzz more positive, but uneven p orbitals, which aren't counted, often outweigh it.", "The isomer shift is against a source in Pt, from the density at the nucleus by a straight line that is fitted to the measured shifts of 12 sites. It misses those by nearly a fifth of their range, so the shift isn't given as a value."]}, "run_times": {"this_property": ["r²SCAN single point with electric field gradients (8 atoms, 1,960 k-points): 43 s on 4 vCPUs (Intel Xeon).", "r²SCAN single point with electric field gradients on a coarser k-mesh as a check (8 atoms, 968 k-points): 69 s on 4 vCPUs (Intel Xeon).", "r²SCAN single point (8 atoms, 400 k-points): 24 s on 4 vCPUs (AMD EPYC).", "Together these used 9.1 vCPU-minutes."]}}